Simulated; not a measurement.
{"formula": "Sr2CuO2I2", "space_group": "I4/mmm", "property": "lattice thermal conductivity", "of": {"temperature_K": 600}, "method": {"name": "the phonons' Boltzmann equation with three-phonon, four-phonon and isotope scattering but none by spins, and wave-like tunnelling between branches, on forces from r²SCAN+rVV10", "program": "The DFT code, phono3py 4.13 and FourPhonon 1.3, with our own scripts for the force constants", "known_error": "In our test of r²SCAN+rVV10 near 300 K on 14 crystals of layers or chains, and none of molecules, it was typically a factor of 1.4 from the measured value, and mostly too high. None of those was a metal or a magnet, or held hydrogen."}, "notes": ["The crystal is taken as perfectly ordered, and any mixing of its elements on one kind of site, as in a solid solution, would usually lower the conductivity, and greatly if their masses differ widely.", "The conductivity is a mean over directions, for the perfect lattice as it is at 0 K, whether or not that survives to this temperature.", "The force constants were fitted to the forces in 50 randomly displaced supercells, with Born charges found by perturbation theory with PBEsol+U, on the crystal as relaxed in that, with a U of 7 eV on Cu.", "Across weak bonds the value is the least sure: in three layered crystals, other random supercells moved it by 11 to 24%, and the ratio of the best direction to the worst by up to 37%.", "The strongest bonds set the cubic forces' share, which says little of a loosely held atom.", "The carriers' medians are weighted by the heat that each mode carries, and that of the free path needn't be the product of the other two. These medians follow whichever modes still carry the heat, so more scattering can raise them.", "The carriers' speed along a direction is only its part that way, and the figures that name no direction are of the mean.", "Branches are counted from the lowest at each wavevector.", "The phonons' mesh has 1,734 wavevectors, and a listed mode's share of the heat is that of all its equivalent wavevectors together. The modes nearest Γ also stand for the longer waves that the mesh misses, so their shares, and those of the lowest frequencies, depend on the mesh.", "Tunnelling between branches is in the conductivity, and is left out of the shares of the heat and of the medians.", "The heat capacity and the diffusivity too are the vibrations' alone.", "Wavevectors q are in the reciprocal axes of the conventional cell.", "The values leave out spin–orbit coupling.", "The remaining notes are on the crystal's structure and ground state.", "Without a U, the gap in r²SCAN+rVV10 of a compound with moments on an open d shell can be several times too narrow.", "r²SCAN+rVV10 can choose the wrong magnetic order, or give one to a crystal that really has none."], "caution": "Some of these results are doubtful; see the notes after them.", "structure": {"cell": {"a": 4.02, "c": 19.825}, "sites": [["Sr", "4e", 0, 0, 0.417], ["Cu", "2a", 0, 0, 0], ["O", "4c", 0, 0.5, 0], ["I", "4e", 0, 0, 0.1703]], "relaxed_in": "r²SCAN+rVV10", "starting_structure": "a calculated one from the Materials Project"}, "values": {"conductivity_W_per_m_K": 1.6, "conductivity_by_axis_W_per_m_K": {"a": 2.3, "b": 2.3, "c": 0.38}, "isotopically_pure_conductivity_W_per_m_K": 1.6, "conductivity_in_100_nm_grains_W_per_m_K": 1.3, "conductivity_by_axis_within_one_100_nm_grain_W_per_m_K": {"a": 1.9, "b": 1.9, "c": 0.26}, "frequency_below_which_heat_is_carried_in_100_nm_grains_cm-1": {"50%": 57, "90%": 225}, "percent_of_heat_by_the_lowest_three_branches_in_100_nm_grains": 58, "lattice_thermal_diffusivity_mm2_per_s": 0.92, "isochoric_heat_capacity_MJ_per_m3_K": 1.77, "heat_carriers": {"median_free_path_nm": 10, "median_speed_km_per_s": 2.1, "median_lifetime_ps": 4.4, "percent_of_heat_capacity_that_carries_half_the_heat": 1.7}, "heat_carriers_along_the_best_direction": {"median_speed_km_per_s": 1.9, "median_lifetime_ps": 4.1, "percent_of_heat_capacity_that_carries_half_the_heat": 1.3}, "heat_carriers_along_the_worst_direction": {"median_speed_km_per_s": 1.4, "median_lifetime_ps": 27, "percent_of_heat_capacity_that_carries_half_the_heat": 0.05}, "frequency_below_which_heat_is_carried_cm-1": {"50%": 46, "90%": 198}, "percent_of_heat_by_frequency_cm-1": {"0 to 50": 54, "50 to 100": 23, "100 to 150": 10, "150 to 200": 3, "200 to 250": 2, "250 to 300": 2, "300 to 350": 2, "over 350": 3}, "percent_of_heat_by_branch": {"1": 21, "2": 22, "3": 22, "4": 4, "5": 4, "6": 4, "7 to 21": 23}, "modes_that_carry_the_most_heat": [{"branch": 2, "at": "q = (1/17, 0, 0)", "equivalent_wavevectors": 4, "frequency_cm-1": 15, "speed_km_per_s": 3.0, "lifetime_ps": 74, "percent_of_heat": 4.5}, {"branch": 3, "at": "q = (1/17, 0, 1/3)", "equivalent_wavevectors": 8, "frequency_cm-1": 25, "speed_km_per_s": 4.0, "lifetime_ps": 18, "percent_of_heat": 3.7}, {"branch": 3, "at": "q = (1/17, 0, 0)", "equivalent_wavevectors": 4, "frequency_cm-1": 22, "speed_km_per_s": 4.5, "lifetime_ps": 19, "percent_of_heat": 2.6}, {"branch": 2, "at": "q = (1/17, 0, 1/3)", "equivalent_wavevectors": 8, "frequency_cm-1": 18, "speed_km_per_s": 2.6, "lifetime_ps": 26, "percent_of_heat": 2.4}, {"branch": 3, "at": "q = (1/17, 1/17, 1/3)", "equivalent_wavevectors": 8, "frequency_cm-1": 35, "speed_km_per_s": 4.2, "lifetime_ps": 8.8, "percent_of_heat": 1.7}, {"branch": 3, "at": "q = (0, 0, 1/3)", "equivalent_wavevectors": 2, "frequency_cm-1": 13, "speed_km_per_s": 2.2, "lifetime_ps": 70, "percent_of_heat": 1.5}, {"branch": 1, "at": "q = (1/17, 0, 1/3)", "equivalent_wavevectors": 8, "frequency_cm-1": 13, "speed_km_per_s": 1.7, "lifetime_ps": 40, "percent_of_heat": 1.4}, {"branch": 1, "at": "q = (1/17, 0, 0)", "equivalent_wavevectors": 4, "frequency_cm-1": 8, "speed_km_per_s": 1.8, "lifetime_ps": 60, "percent_of_heat": 1.3}], "heat_capacity_weighted_anharmonic_linewidth_percent_of_frequency": 6.8, "cubic_forces_at_classical_thermal_displacements_percent_of_harmonic": 26, "four_phonon_percent_of_heat_carrying_phonons_scattering": 9, "tunnelling_percent_of_conductivity": 8}, "ground_state": {"method": "r²SCAN+rVV10", "program": "dft", "energy_above_hull_meV_per_atom": 0, "magnetic_order": "antiferromagnetic"}, "notes_on_the_results": {"notes": ["The forces are those of the antiferromagnetic state that was calculated, at 0 K. Its spins then have less symmetry than the crystal, so the fit averages the force constants over their domains, and misses the harmonic forces by 1.3%. Heat that the spins carry is left out, and so is their scattering of phonons. That scattering would lower the lattice's part, above all where the spins are disordered. In our test at 300 K, MnF₂, MnO and MnTe, and NiO and Fe₂O₃ with a U, came out at 0.7 to 1.4 times their measured conductivities, but Cr₂O₃ at 3.4 times.", "The conductivity would be 10% higher without four-phonon scattering, and 2% lower in the relaxation-time approximation.", "Our own correction for the longest sound waves, which phono3py's mesh samples poorly, gives 9% of the conductivity.", "The grains' walls are taken to scatter every phonon. The conductivity in grains includes 0.13 W/(m K) of tunnelling, which was calculated again with the walls' scattering added to the modes' widths. The values by axis within one grain include tunnelling.", "Tunnelling isn't calculated again for the mean values without four-phonon scattering and with one isotope of each element, but is held at 0.13 W/(m K).", "By the fitted force constants, the lowest optical mode at Γ is 56 cm⁻¹, moving the atoms mostly perpendicular to c, with 81% of its kinetic energy on I and 19% on Sr; and the lowest mode of the waves that double the cell, at the zone-boundary point q = (0, 0, 1), is 21 cm⁻¹, moving the atoms mostly perpendicular to c, with 43% of its kinetic energy on I, 36% on Sr and 14% on Cu. Under 40 cm⁻¹ the fit can be off by tens of cm⁻¹, and can hide a weak instability. A mode can be low because its atoms are heavy, so these shares needn't show which atom is held most loosely.", "At 600 K its phonons are strongly damped. Heat then also shifts their frequencies, which is left out, and can change the value by a third or more.", "A separate calculation of its harmonic spectrum, by frozen waves, found no imaginary mode at its own wavevectors."]}, "run_times": {"this_property": ["Drawing of randomly displaced supercells: 1 s on 4 vCPUs (AMD EPYC).", "r²SCAN+rVV10 single point, 54 runs (spin-polarised): from 18 s (42 atoms, 6 k-points) to 92 s (70 atoms, 12 k-points) on 16 vCPUs (AMD EPYC), summing to 32 min.", "PBEsol+U single point, 5 runs (14 atoms, spin-polarised): from 7 s (24 k-points, light settings) to 24 s (160 k-points) on 4 vCPUs (AMD EPYC), summing to 64 s.", "PBEsol+U search for the lowest filling of the orbitals, 2 runs (14 atoms, 15 k-points, spin-polarised, light settings): 5 to 8 s each on 4 vCPUs (AMD EPYC).", "PBEsol+U relaxation, 2 runs (14 atoms, spin-polarised): 10 s (128 k-points, 2 steps) and 15 s (75 k-points, 7 steps) on 16 vCPUs (AMD EPYC).", "PBEsol+U single point with band energies, 4 runs (14 atoms, 128 k-points, spin-polarised): from 12 s (bands at 15 k-points) to 21 s (bands at 83 k-points) on 16 vCPUs (AMD EPYC), summing to 64 s.", "PBEsol+U single point with band energies (14 atoms, 128 k-points, bands at 8 k-points, spin-polarised): 20 s on 4 vCPUs (AMD EPYC).", "PBEsol+U DFPT permittivity and Born charges with their ground state (14 atoms, 128 k-points, further k-points of its own for the field's response, spin-polarised): 70 s on 16 vCPUs (AMD EPYC).", "phono3py and FourPhonon, phonon Boltzmann transport with three-phonon scattering and randomly sampled four-phonon processes, after a fit of force constants to given forces (7 atoms, 1,734 three-phonon q-points): 2.3 min on 16 vCPUs (AMD EPYC).", "Together these used 10 vCPU-hours."]}}